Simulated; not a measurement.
{"formula": "YbCdSn", "space_group": "P-62m", "property": "Seebeck coefficient against doping and temperature", "of": {"carriers": "electrons"}, "method": {"name": "Boltzmann equation at a constant relaxation time, on r²SCAN's bands with spin–orbit coupling", "program": "The DFT code and BoltzTraP2 26.3.1", "known_error": "In our tests on six undoped semimetals at 300 K, it had the wrong sign in four, and missed the measured coefficients by 9 to 177 μV/K. In later tests with the DFT code on ScAs and WSi₂, whose bands overlap by over 1 eV, it had the right signs, and missed their small coefficients by up to 7 μV/K. Our only test on a doped crystal whose bands overlap by over 0.1 eV in r²SCAN was Cu₃SbSe₄, which is really a semiconductor, and there it missed measured coefficients by up to 340 μV/K."}, "notes": ["BoltzTraP2 interpolated the bands from 552 k-points that symmetry leaves distinct, and misses further points near the edges by about 2 meV.", "Each mass is that of one parabolic band with as many electrons and the same conductivity or Seebeck coefficient. Those are of the electrons alone, and count the undoped crystal's own among them.", "The values without an axis are for grains of all orientations side by side.", "While one sign of carrier conducts, the coefficient depends on how the relaxation time changes with energy, and not on its length. The second set of values has scattering in proportion to the density of states, which in doped crystals missed measurements by more, nearly always falling short, and sometimes had the wrong sign. Among undoped semimetals it had the measured sign in CoSi, NbP, NbAs, TaAs and ScAs, but on r²SCAN's bands not in Fe₂VAl.", "Doping only moves the Fermi level in the static crystal's bands, which is crude at 10²¹ per cm³. Phonon drag and polarons are left out, and whether the crystal can be so doped or so heated isn't calculated.", "The remaining notes are on the crystal's structure and ground state.", "r²SCAN binds trivalent Yb too weakly, by about 0.6 eV for each Yb atom beyond its usual error, and divalent YbCl₂ by 0.4, in our tests against measurement. It also puts Yb's filled 4f levels too high, which narrows the gap of a compound of divalent Yb or closes it."], "caution": "Some of these results are doubtful; see the notes after them.", "values": {"net_doping_per_cm3": [1e+18, 1e+19, 1e+20, 1e+21], "seebeck_coefficient_microvolt_per_K": {"300 K": [-144, -144, -142, -91], "600 K": [-126, -126, -124, -102], "900 K": [-100, -100, -99, -88]}, "seebeck_coefficient_with_scattering_by_density_of_states_microvolt_per_K": {"300 K": [-79, -79, -78, -76], "600 K": [-115, -115, -114, -98], "900 K": [-94, -94, -93, -81]}, "seebeck_coefficient_by_axis_microvolt_per_K": {"a": {"300 K": [-155, -155, -153, -93], "600 K": [-128, -127, -125, -101], "900 K": [-100, -100, -99, -88]}, "c": {"300 K": [-130, -130, -129, -87], "600 K": [-125, -125, -123, -104], "900 K": [-100, -100, -99, -88]}}, "conductivity_over_relaxation_time_1e18_per_ohm_m_s": {"300 K": [19, 20, 22, 64], "600 K": [60, 60, 62, 82], "900 K": [97, 97, 98, 110]}, "conductivity_over_relaxation_time_by_axis_1e18_per_ohm_m_s": {"a": {"300 K": [16, 16, 19, 57], "600 K": [53, 53, 55, 72], "900 K": [85, 85, 86, 96]}, "c": {"300 K": [26, 26, 29, 76], "600 K": [74, 74, 76, 100], "900 K": [120, 120, 120, 140]}}, "undoped_seebeck_coefficient_microvolt_per_K": {"300 K": -144, "600 K": -126, "900 K": -100}, "undoped_seebeck_coefficient_with_scattering_by_density_of_states_microvolt_per_K": {"300 K": -79, "600 K": -115, "900 K": -94}, "undoped_seebeck_coefficient_by_axis_microvolt_per_K": {"a": {"300 K": -155, "600 K": -128, "900 K": -100}, "c": {"300 K": -130, "600 K": -125, "900 K": -100}}, "undoped_conductivity_over_relaxation_time_1e18_per_ohm_m_s": {"300 K": 19, "600 K": 60, "900 K": 97}, "undoped_conductivity_over_relaxation_time_by_axis_1e18_per_ohm_m_s": {"a": {"300 K": 16, "600 K": 53, "900 K": 85}, "c": {"300 K": 26, "600 K": 74, "900 K": 120}}, "undoped_carriers_of_each_sign_per_cm3": {"300 K": 2.3e+20, "600 K": 1.1e+21, "900 K": 2.1e+21}, "fermi_level_above_the_conduction_band_bottom_eV": {"300 K": [0.06, 0.06, 0.07, 0.13], "600 K": [0.11, 0.11, 0.11, 0.15], "900 K": [0.17, 0.17, 0.17, 0.2]}, "conductivity_mass_in_electron_masses": {"300 K": [0.4, 0.41, 0.41, 0.46], "600 K": [0.51, 0.51, 0.52, 0.54], "900 K": [0.62, 0.62, 0.62, 0.65]}, "seebeck_mass_in_electron_masses": {"300 K": [3.5, 3.5, 3.5, 3.4], "600 K": [2.8, 2.8, 2.8, 2.6], "900 K": [2.1, 2.1, 2.1, 2.0]}, "highest_power_factor_over_relaxation_time_1e10_W_per_m_K2_s": {"300 K": 58, "600 K": 96, "900 K": 97}, "doping_at_that_power_factor_per_cm3": {"300 K": 6e+20, "600 K": 9e+16, "900 K": 1e+17}, "seebeck_coefficient_at_that_power_factor_microvolt_per_K": {"300 K": -117, "600 K": -126, "900 K": -100}, "overlap_of_these_bands_eV": 0.17}, "structure": {"cell": {"a": 7.598, "c": 4.629}, "sites": [["Yb", "3f", 0.4238, 0, 0], ["Cd", "3g", 0.7497, 0, 0.5], ["Sn", "1a", 0, 0, 0], ["Sn", "2d", "1/3", "2/3", 0.5]], "relaxed_in": "r²SCAN", "starting_structure": "a calculated one from the Materials Project"}, "ground_state": {"method": "r²SCAN", "program": "dft", "energy_above_hull_meV_per_atom": 0, "magnetic_order": "none"}, "notes_on_the_results": {"notes": ["The undoped crystal's own electrons and holes change the coefficient by 10 μV/K or more up to 10²⁰ per cm³ at 300 K, up to 10²¹ at 600 K and up to 10²¹ at 900 K, and the second set's often at heavier doping and lower temperature too. Those values hang on the overlap, and on giving electrons and holes the same relaxation time. r²SCAN can close a real gap.", "The bands have an overlap of 0.17 eV, against an overlap of 0.19 eV without spin–orbit coupling. A narrow gap or an overlap can change much with the method, and these results with it. r²SCAN puts empty f bands too low and filled ones too high, so these results would be unreliable if the narrow f bands of Yb lay near a band edge, which this calculation doesn't tell.", "Within 0.3 eV of their bottom, the conduction bands have minima at K (2 valleys), at a point near k = (0.17, 0.13, 0) (one valley, 0.05 eV higher), at a point near k = (0.2, 0.2, 0.38) (12 valleys, 0.06 eV higher), at a point near k = (0.5, 0, 0.3) (6 valleys, in one spin–orbit branch, 0.09 eV higher) and further off at other points. Here k is in the reciprocal axes of the conventional cell. Valleys with a barrier of under 15 meV between them count as one. Where the coupling parts the spins, a valley that is named for a point may lie beside it.", "If the real crystal has a gap, even HSE06 may leave it too narrow or closed, since the structure was relaxed without one, which can move the bonds that set it.", "The undoped values hang on the overlap, and the coefficient above all on the assumption that electrons and holes have the same relaxation time.", "The highest power factor is sought among the dopings of 10¹⁷ to 10²¹ per cm³ that give the coefficient the carriers' own sign, and leave the Fermi level within 0.5 eV of the overlap. At 600 and 900 K it is still rising at one of those limits.", "The remaining notes are on the crystal's structure and ground state.", "The ground state's bands, in r²SCAN, touch or overlap only slightly, and that functional can close a real gap.", "Spin–orbit coupling takes the ground state's density of states at the Fermi level from 0.17 to 0.51 per eV per atom. So large a change may come from a sharp peak, and is then unreliable."]}, "run_times": {"this_property": ["r²SCAN+SOC single point with band energies, 5 runs (9 atoms, 324 k-points): from 28 s (bands at 25 k-points) to 3.1 min (bands at 187 k-points) on 16 vCPUs, summing to 8.7 min.", "BoltzTraP2, band interpolation and Boltzmann transport (9 atoms, 42 bands, 552 irreducible k-points): 44 s on 4 vCPUs (AMD EPYC).", "BoltzTraP2, band interpolation and search for valleys (9 atoms, 42 bands, 552 irreducible k-points): 39 s on 4 vCPUs (AMD EPYC).", "Together these used 2.4 vCPU-hours."]}}